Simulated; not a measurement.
{"formula": "BaGaAs", "space_group": "P3m1", "property": "effective masses", "method": {"name": "r²SCAN+rVV10 without spin–orbit coupling or phonons, as the bare bands' conductivity masses, averaged over each edge's carriers at 300 K", "program": "The DFT code and BoltzTraP2 26.3.1", "known_error": "In our tests against HSE06 with spin–orbit coupling, r²SCAN's mean masses were 8% off for the electrons of 12 semiconductors and 13% off for the holes of nine, which were mostly too light."}, "notes": ["A carrier's mass is the harmonic mean over directions.", "The distance to the next band is the least at one k-point, among the states within 0.1 eV of the edge.", "Coordinates of k are in the reciprocal axes of the conventional cell."], "caution": "The crystal's structure or ground state is in some doubt; see the notes after the results.", "values": {"electron_mass_mₑ": 0.34, "electron_masses_by_direction_mₑ": {"in the ab plane": 0.27, "along c": 0.75}, "electron_density_of_states_mass_mₑ": 0.36, "effective_density_of_conduction_states_at_300_K_per_cm3": 5.5e+18, "conduction_bottom_at": "Γ", "distance_to_the_next_conduction_band_eV": 2.02, "hole_mass_mₑ": 0.34, "hole_masses_by_direction_mₑ": {"in the ab plane": 0.3, "along c": 0.47}, "hole_density_of_states_mass_mₑ": 1.7, "effective_density_of_valence_states_at_300_K_per_cm3": 5.5e+19, "valence_top_at": "near k = (0.14, 0, 0.33)", "distance_to_the_next_valence_band_eV": 1.56}, "structure": {"cell": {"a": 4.326, "c": 5.211}, "sites": [["Ba", "1a", 0, 0, 0], ["Ga", "1b", "1/3", "2/3", 0.4008], ["As", "1c", "2/3", "1/3", 0.5809]], "relaxed_in": "r²SCAN+rVV10", "starting_structure": "a calculated one from the Alexandria database"}, "ground_state": {"method": "r²SCAN+rVV10", "program": "dft", "energy_above_hull_meV_per_atom": 121, "magnetic_order": "none"}, "notes_on_the_results": {"notes": ["The remaining notes are on the crystal's structure and ground state.", "In r²SCAN+rVV10, a gap as narrow as this crystal's is often half the real one, or less."]}, "run_times": {"this_property": ["r²SCAN+rVV10 single point with band energies, 6 runs (3 atoms, 288 k-points): from 6 s (bands at 1 k-point) to 13 s (bands at 320 k-points) on 4 vCPUs (AMD EPYC), summing to 64 s.", "BoltzTraP2, band interpolation and Boltzmann transport (3 atoms, 2 bands, 586 irreducible k-points): 10 s on 4 vCPUs (AMD EPYC).", "Together these used 4.9 vCPU-minutes."]}}